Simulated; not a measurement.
{"material": "amorphous Ti₂₃Ta₂₂Te₅₅ oxide", "nominal_atomic_percent": {"O": 67.85, "Ta": 7.07, "Te": 17.68, "Ti": 7.4}, "how_its_cells_were_made": "The learned potential PET-MAD-S 1.6 cooled 6 melts of about 100 atoms (starting temperature 3200 to 4200 K) at 69 to 93 K/ps, with its pressure corrected to DFT's, to 45% of their starting temperature, and then to 300 K in a few ps. VASP, in r²SCAN+rVV10 without spin, then relaxed each glass's atoms and volume at 0 K. Springs kept the hot anions from pairing. So fast a quench leaves more disorder than a real glass has, and the composition may really crystallise or unmix.", "cell": "Number 4 of 6. One cell's values scatter about the glass's.", "atoms_in_the_cell": {"O": 67, "Ta": 6, "Te": 18, "Ti": 8}, "structure": {"method": "A learned potential's quench, last relaxed in r²SCAN+rVV10 by our DFT code.", "cubic_cell_side_angstrom": 11.231, "positions_angstrom": {"O": [[3.45, 5.1, 5.55], [1.58, 3.05, 4.54], [3.93, 6.59, 10.53], [5.05, 1.88, 8.8], [4.22, 5.06, 1.68], [7.8, 8.52, 7.02], [8.06, 1.3, 6.78], [4.22, 3.53, 3.75], [10.37, 1.48, 9.59], [0.67, 4.87, 5.97], [7.38, 9.38, 11.12], [9.12, 6.32, 6.33], [0.5, 1.4, 0.91], [3.5, 0.98, 4.11], [0.04, 7.05, 4.24], [3.35, 7.62, 1.95], [0.4, 1.34, 6.07], [4.9, 11.02, 6.66], [9.95, 9.62, 3.67], [5.92, 7.34, 0.91], [10.95, 3.16, 7.59], [4.03, 9.64, 4.24], [2.1, 4.44, 7.86], [7.05, 5.49, 4.76], [3.57, 6.85, 7.77], [6.12, 3.28, 6.72], [7.81, 10.61, 8.68], [9.1, 0.93, 4.18], [6.45, 5.71, 10.29], [5.62, 3.26, 11.18], [4.58, 4.46, 8.76], [9.49, 10.44, 6.26], [8.84, 7.15, 10.36], [2.21, 5.72, 3.35], [9.17, 3.05, 2.3], [7.21, 2.77, 4.15], [5.87, 8.03, 9.29], [0.21, 7.39, 10.22], [8.6, 3.86, 7.58], [10.44, 5.42, 8.51], [5.1, 9.78, 1.64], [6.41, 6.06, 7.53], [1.27, 10.91, 10.37], [8.42, 7.9, 4.39], [6.94, 4.84, 2.02], [9.92, 5.04, 0.44], [0.54, 6.54, 1.55], [2.05, 2.13, 8.83], [2.15, 10.81, 7.45], [0.84, 7.22, 7.4], [9.27, 3.83, 5.15], [8.76, 10.88, 1.79], [0.52, 9.78, 5.2], [4.83, 1.44, 1.91], [2.69, 7.59, 5.31], [3.1, 2.15, 6.58], [6.46, 0.02, 3.61], [7.25, 1.03, 10.89], [0.08, 9.49, 8.56], [9.5, 5.48, 3.04], [3.07, 2.36, 11.14], [2.7, 10.92, 1.85], [9.6, 8.18, 1.51], [0.59, 3.55, 10.31], [3.71, 10.9, 9.36], [0.56, 0.63, 3.38], [5.57, 7.85, 5.46]], "Ta": [[10.76, 0.12, 4.98], [3.8, 0.74, 7.73], [2.27, 6.09, 6.62], [1.4, 2.96, 6.49], [4.66, 10.98, 2.99], [7.2, 6.92, 6.14]], "Te": [[2.48, 3.84, 9.73], [10.23, 8.32, 5.21], [4.83, 1.51, 11.2], [7.84, 1.3, 2.83], [6.16, 3.46, 8.6], [9.96, 3.67, 9.17], [8.4, 10.89, 10.55], [0.85, 10.97, 1.73], [2.02, 9.77, 9.04], [7.66, 10.51, 6.81], [4.28, 8.29, 0.49], [10.61, 7.68, 8.52], [8.37, 9.09, 2.61], [10.58, 4.29, 2.07], [2.76, 2.42, 3.21], [4.03, 8.85, 5.93], [1.47, 7.44, 2.92], [4.12, 5.45, 3.66]], "Ti": [[4.94, 6.43, 9.02], [5.74, 5.01, 0.72], [7.94, 4.5, 3.55], [10.06, 4.79, 6.51], [0.73, 1.48, 10.25], [10.24, 6.89, 0.32], [7.06, 7.58, 10.56], [7.81, 2.84, 6.04]]}}, "density": {"method": "The volume that VASP's r²SCAN+rVV10 gave after the learned potential's quench.", "known_error": "It was 4% from the measured density (root mean square) in 45 oxide glasses and dense films.", "g_per_cm3": 5.67}, "thermal_conductivity": {"method": "Calculated by the harmonic theory of Allen and Feldman, in r²SCAN+rVV10 without spin, by our plane-wave PAW DFT code. That relaxed the cell's atoms again at its volume, to 0.003 eV/Å, and found its force constants by perturbation theory, at 500 eV and Γ. They were interpolated to 4×4×4 wavevectors, with the long-ranged forces of the Born charges. A mode's diffusivity sums its couplings to the others by the heat flux, and we gave that sum's delta function a Gaussian's standard deviation of 1 meV, which is four spacings of the lower half of the modes. The modes have Bose–Einstein statistics, and the structure is frozen at every temperature. Anharmonicity, the long free paths of sound waves, any electrons' heat and a film's interfaces are left out.", "known_error": "It usually reads low, and it failed its check on films. For about 55 bulk oxide glasses at room temperature, it gave a median 0.8 of the measured value, and 0.65 to 1.1 for eight in ten. About a quarter of those were measured as diffusivities, which we multiplied by our own heat capacities. For 19 oxide and nitride films the median was 0.8 too, but that range was 0.5 to 1.6, and it predicted the changes between one laboratory's films no better than assuming none. In–Zn and In–Ga–Zn oxides read 0.45 to 0.75, and no oxide of Hf or Zr could be checked. Other temperatures are nearly unchecked, and the cold values can be much lower still, as Si₃N₄'s was at 100 K.", "at_300_k_w_per_m_k": 0.647, "along_x_y_and_z_at_300_k_w_per_m_k": [0.578, 0.706, 0.658], "by_temperature_w_per_m_k": {"100 K": 0.338, "150 K": 0.456, "200 K": 0.541, "250 K": 0.602, "300 K": 0.647, "400 K": 0.706, "500 K": 0.739, "600 K": 0.76}}, "dielectric_response": {"method": "Perturbation theory in r²SCAN+rVV10 by our DFT code, on a shifted 2×2×2 mesh, with the ions' part from the harmonic modes at Γ. One soft mode can dominate that part in a cell.", "known_error": "These weren't themselves checked against measurements. In 356 oxide cells both constants were a median 2% above those of a method in VASP, whose static constant erred by about 25% against measured oxides. That one was 1.6 to 1.8 times too high for five of nine films with much La or Zr, and only 0.4 to 0.6 of the four highest measured constants, those of Nb₂O₅, SrTa₂O₆, LaLuO₃ and a bismuth borate.", "electronic_dielectric_constant": 4.78, "static_dielectric_constant": 27.1, "mean_born_charges_e": {"O": -2.44, "Ta": 6.63, "Te": 4.64, "Ti": 4.98}}, "run_times": ["r²SCAN+rVV10 relaxation, perturbation theory with a field and Allen–Feldman sums in our DFT code (99 atoms): 723 s on 16 vCPUs (AMD EPYC)."]}